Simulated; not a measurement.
{"formula": "NaCoPaO4", "space_group": "Imma", "property": "electric field gradients and quadrupole couplings", "method": {"name": "r²SCAN+U (U = 2.3 eV on Co)", "program": "dft", "known_error": "In our tests on 74 crystals, none a known magnet or with a U, 83 quadrupole couplings lay typically 10% from the measured ones, but small ones can be far off, and in four salts with nearly degenerate d orbitals Fe's Mössbauer splittings were mostly 1.6 to 3 times too large."}, "notes": ["The gradients are for atoms at rest. Vzz is the tensor's principal value of largest size. A coupling is the size of eQVzz/h, for the isotope's tabulated quadrupole moment Q (Stone, IAEA, INDC(NDS)-0833, 2021). A site's number counts its element's sites in the structure's order.", "Spin–orbit coupling is left out, which can move the gradients at and beside Pa. In our tests it moved some heavy elements' by next to nothing, and Bi's in Bi₂Se₃ by over half.", "The gradients are those of the magnetic state, whose order, uneven filling of the orbitals or slight distortion can give a site a gradient or an asymmetry that the structure's symmetry forbids. Where it makes a site's atoms differ, the largest is given. An NQR line leaves out the hyperfine field of that order, which would split it.", "The remaining notes are on the crystal's structure and ground state.", "Few compounds of Pa have been made, so a missing competing phase is likelier than usual.", "In our tests on oxides, the gap in r²SCAN with a U missed measured ones by 0.5 eV on average, and was about as often too wide as too narrow.", "With spin–orbit coupling a gap in r²SCAN+U is usually too narrow, so it needn't be nearer the real one than the gap without.", "r²SCAN+U can choose the wrong magnetic order, or give one to a crystal that really has none."], "caution": "Some of these results are doubtful; see the notes after them.", "structure": {"cell": {"a": 6.317, "b": 7.135, "c": 8.78}, "sites": [["Na", "4e", 0, 0.25, 0.6424], ["Co", "4c", 0.25, 0.25, 0.25], ["Pa", "4a", 0, 0, 0], ["O", "8h", 0, 0.0465, 0.2373], ["O", "8i", 0.2108, 0.25, 0.999]], "relaxed_in": "r²SCAN+U (U = 2.3 eV on Co)", "starting_structure": "a calculated one from the Alexandria database"}, "values": {"sites": {"Na": {"Vzz_1e21_V_per_m2": 0.71, "asymmetry": 0.45, "Vzz_axis": "along c", "isotope": "23Na", "quadrupole_coupling_size_MHz": 1.8, "highest_NQR_line_MHz": 0.928}, "Co": {"Vzz_1e21_V_per_m2": 7.79, "asymmetry": 0.94, "isotope": "59Co", "quadrupole_coupling_size_MHz": 79.1, "highest_NQR_line_MHz": 15.3}, "Pa": {"Vzz_1e21_V_per_m2": null}, "O1": {"Vzz_1e21_V_per_m2": -3.44, "asymmetry": 0.61, "isotope": "17O", "quadrupole_coupling_size_MHz": 2.13, "highest_NQR_line_MHz": 0.601}, "O2": {"Vzz_1e21_V_per_m2": 2.41, "asymmetry": 0.28, "isotope": "17O", "quadrupole_coupling_size_MHz": 1.49, "highest_NQR_line_MHz": 0.441}}}, "ground_state": {"method": "r²SCAN+U", "program": "dft", "energy_above_hull_meV_per_atom": 95, "magnetic_order": "antiferromagnetic"}, "notes_on_the_results": {"notes": ["In 10²¹ V/m², Vzz comes out as −83.7 (asymmetry 0.59) at Pa. That isn't given as a value, since the f shell may be partly filled, and this calculation can't be relied on for which of its orbitals are filled.", "Where the asymmetry is near 1, Vzz's sign and axis say little.", "The remaining notes are on the crystal's structure and ground state.", "The electrons with a U may settle in several states, and this is the lowest that a search found in this cell."]}, "run_times": {"this_property": ["r²SCAN+U single point with electric field gradients (28 atoms, 96 k-points, spin-polarised): 33 s on 16 vCPUs (Intel Xeon)."]}}